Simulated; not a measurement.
{"formula": "Rh3Ga2Al2", "space_group": "R-3m", "property": "plasma frequency and Fermi velocity", "method": {"name": "r²SCAN", "program": "The DFT code and BoltzTraP2 26.3.1", "known_error": "In our tests on 28 metals, its plasma frequencies missed the measured ones by 13% in the median and were mostly too high, most of all in the magnets Fe and FeSn, at 1.7 and 2.6 times the measured."}, "notes": ["BoltzTraP2 interpolated the bands from 213 irreducible k-points. The sums over the Fermi surface are at 300 K, without spin–orbit coupling. The plasma frequency is Drude's, unscreened. All electrons are taken to have one mean free path λ, which isn't calculated. Correlations that make electrons heavier are left out."], "structure": {"cell": {"a": 4.183, "c": 20.348}, "sites": [["Rh", "3a", 0, 0, 0], ["Rh", "6c", 0, 0, 0.2525], ["Ga", "6c", 0, 0, 0.1288], ["Al", "6c", 0, 0, 0.3794]], "relaxed_in": "r²SCAN", "starting_structure": "a calculated one from the Alexandria database"}, "values": {"plasma_frequency_eV": 5.29, "rms_fermi_velocity_1e5_m_per_s": 5.63, "resistivity_times_mean_free_path_1e-16_ohm_m2": 11.0, "lowest_plasma_frequency_eV": 4.4, "highest_plasma_frequency_eV": 5.69, "resistivity_times_mean_free_path_along_best_axis_1e-16_ohm_m2": 9.25, "resistivity_times_mean_free_path_along_worst_axis_1e-16_ohm_m2": 18.0}, "ground_state": {"method": "r²SCAN", "program": "dft", "energy_above_hull_meV_per_atom": 87, "magnetic_order": "none"}, "notes_on_the_results": {"notes": ["The plasma frequency is 5.69 eV in the ab plane and 4.40 along c, with a root mean square of 5.29. On their own k-mesh, these sums have 0.50 states per eV and atom at the Fermi level.", "The resistivity times λ is 9.25 × 10⁻¹⁶ Ω m² in the ab plane and 18.0 along c, with a harmonic mean of 11.0."]}, "run_times": {"this_property": ["r²SCAN single point with band energies, 2 runs (7 atoms, 500 k-points): 14 s (bands at 98 k-points) and 15 s (bands at 213 k-points) on 4 vCPUs (Intel Xeon).", "r²SCAN single point with band energies (7 atoms, 500 k-points, bands at 320 k-points): 4 s on 16 vCPUs (AMD EPYC).", "BoltzTraP2, band interpolation and Boltzmann transport, 2 runs (7 atoms, 4 bands): 8 s (213 irreducible k-points) and 9 s (98 irreducible k-points) on 4 vCPUs (AMD EPYC).", "Together these used 4.1 vCPU-minutes."]}}